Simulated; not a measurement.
{"formula": "Cs6CdBr8", "space_group": "Fm-3m", "property": "orbital make-up of the electronic states", "method": {"name": "r²SCAN+rVV10, with Löwdin's projections of the states", "program": "our DFT code", "known_error": "In our tests on 61 crystals, our DFT code and VASP agreed within 0.05 eV on a centre and 1 point on a share nine times in ten, but another choice of orbitals often changes a share by 10 to 60% of itself, and typically moves a centre by 0.1 eV, or by 0.3 for an early metal's d and 0.7 for a metal's p."}, "notes": ["Our DFT code projects the states on free atoms' orbitals, made orthogonal by Löwdin's method, and our own script averages over energy, so counts and shares are approximate.", "A shell's centre is the mean energy of the middle 80% of its filled states, over all its element's atoms, and its marks are the means around their 10% and 90% points. Its count includes its share of the bonds, so a formally empty shell has one too.", "In our tests against measurement (in arXiv:1505.05245 and arXiv:2007.11150), r²SCAN put the d states of Zn and Cd 1.6 to 3.2 eV too high.", "Energies are from the valence-band top, and states are counted down to −17 eV. A shell may have gaps between its marks, so its centre is a mean and needn't be a level. Weight in a distant band can pull a mark far out, and the centre too.", "The shares of the highest filled and the lowest empty state are means over any states that are degenerate with them. Those within 0.3 eV can differ, since a flatter band nearby can outweigh that state.", "The empty d shell of Cs isn't projected on, so the other atoms' shares take in part of that weight.", "These states are calculated without spin–orbit coupling, which would split Br 4p and Cs 5p.", "The remaining notes are on the crystal's structure and ground state.", "The gap of a halide in r²SCAN+rVV10 is typically 25 to 35% too narrow, by our tests."], "caution": "Some of these results are doubtful; see the notes after them.", "values": {"filled_shells": {"Cs 5p": {"electrons_per_atom": 6.0, "centre_eV": -6.46, "lower_mark_eV": -6.6, "upper_mark_eV": -6.3}, "Cd 4d": {"electrons_per_atom": 10.0, "centre_eV": -6.48, "lower_mark_eV": -6.6, "upper_mark_eV": -6.4}, "Br 4p": {"electrons_per_atom": 5.8, "centre_eV": -0.53, "lower_mark_eV": -1.5, "upper_mark_eV": -0.1}}, "shares_within_0.3_eV_of_the_valence_band_top_percent": {"Br 4p": 96, "Cd 4d": 1, "the rest": 3}, "shares_within_0.3_eV_of_the_conduction_band_bottom_percent": {"Br 4p": 13, "the rest": 87}, "shares_of_the_highest_filled_state_percent": {"Br 4p": 98, "the rest": 2}, "shares_of_the_lowest_empty_state_percent": {"Br 4p": 11, "the rest": 89}}, "structure": {"cell": {"a": 14.176}, "sites": [["Cs", "24d", 0, 0.25, 0.25], ["Cd", "4a", 0, 0, 0], ["Br", "8c", 0.25, 0.25, 0.25], ["Br", "24e", 0.1997, 0, 0]], "relaxed_in": "r²SCAN+rVV10", "starting_structure": "a calculated one, made by putting other elements into a structure from the Materials Project or the Crystallography Open Database and relaxing it with the learned potential PET-OMat"}, "ground_state": {"method": "r²SCAN+rVV10", "program": "our DFT code", "energy_above_hull_meV_per_atom": 66, "magnetic_order": "none"}, "notes_on_the_results": {"notes": ["The highest energy at which Cs 5p holds most of the states is −6.26 eV, and the next band begins 3.55 eV above that.", "The rest of the states lies in shells that aren't named, such as most elements' outer s, or in no orbital, as between the atoms. At the conduction-band bottom it is so large that the named shells are a poor description. Most metals' empty p shells aren't projected on, so their neighbours' counts and shares take in part of that weight.", "The remaining notes are on the crystal's structure and ground state.", "Another structure of this formula, one from Alexandria in space group R-3, lies 23 meV per atom below the crystal."]}, "run_times": {"this_property": ["Our DFT code, r²SCAN+rVV10 single point with density of states (15 atoms, 3×3×3 k-mesh, 7×7×7 k-mesh for the density of states): 36 s on 16 vCPUs (Intel Xeon)."]}}